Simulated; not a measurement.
{"title": "HBr breaking the Si–Si back bond of (*Si)₃SiH, on Si(111), with one H on each top Si atom", "sort": "cleavage of a back bond", "process": "chemical etching, by neutral molecules or atoms in a vacuum, with no ions, light or solvent", "equation": "(*Si)₃SiH + HBr(g) → (*Si)₂SiHBr + *SiH", "notation": "A star marks an atom that is bound to the rest of the solid, a dot a dangling bond, and (g) one molecule or atom in the gas.", "surface": "Si(111), with one H on each top Si atom.", "molecules": ["HBr, hydrogen bromide"], "series": [{"series": "A molecule breaks one of a surface atom's bonds (the proton's relay: none; the surface: Si(111), with one H on each top Si atom; the site: 1; the bond: to *Si (a back bond); the atom's end groups: H; the atom's bonds to the solid: 3)", "what_changes": "the etchant", "here": "HBr"}, {"series": "A molecule breaks one of a surface atom's bonds (the etchant: HBr; the proton's relay: none; the surface: Si(111), with one H on each top Si atom; the site: 1; the bond: to *Si (a back bond); the atom's bonds to the solid: 3)", "what_changes": "the atom's end groups", "here": "H"}, {"series": "A molecule breaks one of a surface atom's bonds (the etchant: HBr; the proton's relay: none; the atom's end groups: H; the atom's bonds to the solid: 3; the kind of bond: one to the solid)", "what_changes": "the surface and its site, and where an atom has unlike bonds the one that breaks", "here": "Si(111), with one H on each top Si atom; site 1; (*Si)₃SiH; bond to *Si (a back bond)"}], "method": {"slab": "The slab was cut from the bulk crystal, with 3 bilayers and an H-capped back. The lowest bilayer and its H are held. For this record DFT relaxed all but the 27 held atoms of the slab's 72 (Si₅₄H₁₈), in a periodic cell of 11.53 by 11.53 Å at 120° (1.15 nm²) that is 27.5 Å high.", "dft": "Plane-wave PAW DFT, with a cutoff of 510 eV (around which the plane waves fade out), a 2×2 mesh of k-points shifted from Γ by 0.5 and 0.5 of a step, Gaussian smearing of 0.01 eV and a dipole correction. Each gas is one molecule in a box, at the same cutoff. Structures were converged on r²SCAN+rVV10's own forces, to 0.03 eV/Å unless a doubt says otherwise, by our optimiser, in which a learned potential only chooses the next point. Each energy is then a single point with a search for lower electronic states, magnetic ones included. The values in HSE06-D3(BJ), rev-vdW-DF2, RPBE and ωB97M-V are such single points on r²SCAN+rVV10's structures, and not those methods' own minima or saddles. RPBE has no dispersion term, so can put a state that dispersion binds, as it does a large adsorbed molecule, far too high.", "search": "Paths were searched with the potential PET-MAD (PET-MAD-S 1.6, learned from r²SCAN without spin), with D3(BJ) added. From 3 choices of reacting atoms it relaxed 97 poses with the bonds half made, tried to climb from 3 of them to saddles, and drove the bonds from 10 other starts, and found 13 paths, repeats included. 3 of the lowest paths were then tried in DFT. The record gives one that runs downhill from the gas if there is one, and otherwise the lowest, preferring those without side reactions. Each saddle has a negative curvature in DFT, and was followed down on both sides. A lower path, or another reaction altogether, may exist. Any barrier between the gas and the path's start wasn't searched for in DFT. Beside those counts, a second search from 23 new starts, with another learned potential, offered DFT two further paths. The path that is given came from it. The lowest product was also sought by a second search, from new starts.", "clusters": "A value “on a cluster” is the slab's in ωB97M-V, plus the named method's less ωB97M-V's on H17BrSi7, which is cut from each structure around the reacting atoms, with H on its 13 cut bonds. A gas is its own cluster. Those runs are the DFT code's, all-electron and scalar-relativistic, with the functionals in x2c-TZVPPall with added diffuse functions, and with no counterpoise correction. CCSD(T) is on restricted Hartree–Fock orbitals, with a frozen core and frozen natural orbitals, in x2c-TZVPPall, and MP2 adds the step to x2c-QZVPPall with diffuse functions, without extrapolating. Whatever the cluster leaves out, such as most of a molecule's binding by dispersion, stays the hybrid's. As a test of the cut, the change from r²SCAN+rVV10 to ωB97M-V in the barrier differs by 0.02 eV between cluster and slab, or 1% of that value.", "zero_point_terms": "They are harmonic, from the vibrations of 12 atoms at and around the reacting bonds, with all the others held.", "warnings": "The optimiser's points go through the program's interface for dynamics, which can warn of a trajectory's energy whenever the search jumps to an unrelated structure. A real change of electronic state at a given structure shows against its single point, and is then listed as a doubt."}, "known_errors": ["Where 17 saddles from the same search were set against experiments, mostly for small molecules on silicon and metals, r²SCAN+rVV10's energy from the gas was off by 0.38 eV on average (70% of their mean size), and too low in 16. Against seven measured activation energies of eliminations from silanes, halodisilanes and germanes in the gas, r²SCAN+rVV10 with zero-point terms was off by 0.18 eV on average (8%), and missed our mark on the changes between like reactions (0.28 eV off, or about 100% of their mean size). On those molecules ωB97M-V (7%) and CCSD(T) (5%) met our marks. The highest step of one atom's removal didn't predict the measured activation energies of eight whole etches of Si and SiO₂, and missed our mark. Three of those, all by halogens or their atoms, had a stage for which no path to a stable product was found, and the other five were off by 0.8 eV on average (about 80%).", "In a random 44 steps with a whole barrier, a harder search from another seed moved that by a mean 0.04 eV (3%), and lowered no highest saddle by over 0.05 eV, but in two it found only a barrier 0.3 or 0.5 eV (5 or 48%) higher. Of eight with a partial or stray path, it lowered one by 1.05 eV (75% of those barriers' mean). Of 11 with no barrier, it gave a saddle in one. ", "Energies are electronic ones, extrapolated to no smearing, with no zero-point, thermal or entropy terms and no spin–orbit coupling. They hold for this slab and coverage, and the slab's size wasn't varied for this case."], "reacting_bonds": {"mechanism_searched": "The reacting Si atom gains Br, and the Si atom from which it parts gains H.", "site_and_mechanism": "directly", "bonds_to_form": ["Si46–Br73", "Si45–H74"], "bonds_to_break": ["Br73–H74", "Si46–Si45"]}, "outcome": "One saddle was found on the path.", "values": [{"quantity": "barrier", "definition": "The energy of the saddle less that of the path's start.", "eV": {"r²SCAN+rVV10": 1.55, "CCSD(T) on a cluster": 1.83, "HSE06-D3(BJ)": 1.64, "rev-vdW-DF2": 1.47, "RPBE": 1.83, "ωB97M-V": 1.74}, "agreement": "The slab's 4 methods with dispersion span 0.27 eV, or 17% of r²SCAN+rVV10's value.", "zero_point_term_to_add_eV": {"r²SCAN+rVV10": -0.03}}, {"quantity": "saddle's energy from the gas", "definition": "The energy of the saddle less that of the reactants apart. It's negative where the saddle lies below the gas's level.", "eV": {"r²SCAN+rVV10": 1.42, "CCSD(T) on a cluster": 1.69, "HSE06-D3(BJ)": 1.44, "rev-vdW-DF2": 1.32, "RPBE": 1.88, "ωB97M-V": 1.61}, "agreement": "The slab's 4 methods with dispersion agree on the sign, and span 0.29 eV, or 20% of r²SCAN+rVV10's value. RPBE, without dispersion, has the same sign as r²SCAN+rVV10.", "zero_point_term_to_add_eV": {"r²SCAN+rVV10": -0.01}}, {"quantity": "reverse barrier", "definition": "The energy of the saddle less that of the path's end.", "eV": {"r²SCAN+rVV10": 1.45, "CCSD(T) on a cluster": 1.69, "HSE06-D3(BJ)": 1.53, "rev-vdW-DF2": 1.33, "RPBE": 1.33, "ωB97M-V": 1.73}, "agreement": "The slab's 4 methods with dispersion span 0.40 eV, or 28% of r²SCAN+rVV10's value.", "zero_point_term_to_add_eV": {"r²SCAN+rVV10": -0.09}}, {"quantity": "largest rise", "definition": "Each method's own largest rise from one state to a later one, between the reactants and the products, among the states that it calculated. In r²SCAN+rVV10 it's from the path's start to the saddle.", "eV": {"r²SCAN+rVV10": 1.55, "CCSD(T) on a cluster": 1.83, "HSE06-D3(BJ)": 1.64, "rev-vdW-DF2": 1.47, "RPBE": 1.88, "ωB97M-V": 1.74}, "agreement": "The slab's 4 methods with dispersion span 0.27 eV, or 17% of r²SCAN+rVV10's value.", "zero_point_term_to_add_eV": {"r²SCAN+rVV10": -0.03}}, {"quantity": "adsorption energy", "definition": "The energy of the path's start less that of the reactants apart. It's negative where the gas binds, before it reacts. Only places near the reacting sites were searched.", "eV": {"r²SCAN+rVV10": -0.13, "CCSD(T) on a cluster": -0.14, "HSE06-D3(BJ)": -0.2, "rev-vdW-DF2": -0.14, "RPBE": 0.05, "ωB97M-V": -0.13}, "agreement": "The slab's 4 methods with dispersion agree on the sign, and span 0.07 eV, or 54% of r²SCAN+rVV10's value. RPBE, without dispersion, has the opposite sign to r²SCAN+rVV10.", "zero_point_term_to_add_eV": {"r²SCAN+rVV10": 0.02}}, {"quantity": "reaction energy", "definition": "The energy of the path's end less that of the reactants apart. It's negative where the step releases energy. The product is the minimum in which this path ends, and may not be the lowest.", "eV": {"r²SCAN+rVV10": -0.03, "CCSD(T) on a cluster": 0.0, "HSE06-D3(BJ)": -0.08, "rev-vdW-DF2": 0.0, "RPBE": 0.54, "ωB97M-V": -0.12}, "agreement": "The slab's 4 methods with dispersion span 0.12 eV.", "zero_point_term_to_add_eV": {"r²SCAN+rVV10": 0.08}}], "rate_constants": {"about": "log₁₀ of rates in s⁻¹ over one saddle at one site, by harmonic transition-state theory. Each takes its method's energies, and r²SCAN+rVV10's quantum vibrations of the atoms that the zero-point terms cover, with those under 50 cm⁻¹ raised to that. The spread is that of the methods with dispersion. It isn't the whole error, since tunnelling, other paths, anharmonic motion and the other atoms' entropy are left out. None is given where a barrier is too low for the theory, or from a molecule that the method binds by under 3kT. They haven't been checked against measurements, and aren't rates of growth or etching.", "tables": [{"of": "From the gas over the saddle. It's for a free site and an ideal gas at 1 Torr, and holds while adsorbed molecules mostly desorb again. None is given where they would mostly fill the site.", "rates": [{"celsius": 25, "log10_per_second": {"r²SCAN+rVV10": -21.0, "CCSD(T) on a cluster": -25.7, "HSE06-D3(BJ)": -21.4, "rev-vdW-DF2": -19.4, "RPBE": -28.7, "ωB97M-V": -24.2}, "spread_in_decades": 6.3}, {"celsius": 250, "log10_per_second": {"r²SCAN+rVV10": -10.6, "CCSD(T) on a cluster": -13.3, "HSE06-D3(BJ)": -10.8, "rev-vdW-DF2": -9.7, "RPBE": -15.0, "ωB97M-V": -12.5}, "spread_in_decades": 3.6}, {"celsius": 600, "log10_per_second": {"r²SCAN+rVV10": -5.0, "CCSD(T) on a cluster": -6.6, "HSE06-D3(BJ)": -5.1, "rev-vdW-DF2": -4.4, "RPBE": -7.6, "ωB97M-V": -6.1}, "spread_in_decades": 2.2}]}, {"of": "From the path's start over the saddle. The molecule can desorb instead, so this doesn't rank gases by how readily they react.", "rates": [{"celsius": 25, "log10_per_second": {"r²SCAN+rVV10": -13.4, "CCSD(T) on a cluster": -18.2, "HSE06-D3(BJ)": -15.0, "rev-vdW-DF2": -12.1, "RPBE": null, "ωB97M-V": -16.6}, "spread_in_decades": 6.1}, {"celsius": 250, "log10_per_second": {"r²SCAN+rVV10": null, "CCSD(T) on a cluster": null, "HSE06-D3(BJ)": -3.3, "rev-vdW-DF2": null, "RPBE": null, "ωB97M-V": null}}]}, {"of": "Backwards from the path's end over the saddle.", "rates": [{"celsius": 25, "log10_per_second": {"r²SCAN+rVV10": -10.0, "CCSD(T) on a cluster": -14.1, "HSE06-D3(BJ)": -11.3, "rev-vdW-DF2": -8.0, "RPBE": -8.1, "ωB97M-V": -14.7}, "spread_in_decades": 6.7}, {"celsius": 250, "log10_per_second": {"r²SCAN+rVV10": 0.1, "CCSD(T) on a cluster": -2.2, "HSE06-D3(BJ)": -0.7, "rev-vdW-DF2": 1.3, "RPBE": 1.2, "ωB97M-V": -2.6}, "spread_in_decades": 3.9}, {"celsius": 600, "log10_per_second": {"r²SCAN+rVV10": 5.5, "CCSD(T) on a cluster": 4.1, "HSE06-D3(BJ)": 5.1, "rev-vdW-DF2": 6.2, "RPBE": 6.2, "ωB97M-V": 3.9}, "spread_in_decades": 2.3}]}]}, "notes": ["A separate search over sites and conformers found no product of this equation alone that lies more than 0.05 eV below this path's."], "states": {"about": "All of these are r²SCAN+rVV10's, unless a key names another method. An atom's number is its place in the cell, and a bonded neighbour is any atom within about 1.3 times the sum of the covalent radii, which at a saddle can be a mere contact. Energies count from the surface before the step, with any arriving gas far away. An imaginary wavenumber is from DFT's curvature along a direction that the optimiser's model gave, so its size is a lower limit. Stiff vibrations are the harmonic ones above 1300 cm⁻¹, of the atoms around the reacting bonds alone. Bader's charges are left out where their basins were doubtful, and on a slab with covalent bonds between like atoms, where their signs can mislead. Löwdin's are on another scale, and are too positive by the electrons that their orbitals miss, as their mean shows. A slab's gap and edges are those of the whole thin slab at its k-points, surface states and underside included, so they aren't the material's own. Those points omit Γ, so they can overstate even the slab's gap, and serve only to compare states. Where a molecule has no bound empty level, its LUMO is a state of its box. The dipole is the whole cell's, and is positive where its positive end is on top.", "in_order": [{"state": "the surface before the step", "is": "a minimum", "lengths_Å": {"Si46–Si45": 2.34}, "stiff_vibrations_per_cm": [2143, 2145, 2150], "bonded_neighbours_Å": {"Si45": "Si46 2.34, Si54 2.35, Si48 2.35, Si30 2.35", "Si46": "H64 1.49, Si45 2.34, Si37 2.35, Si43 2.35"}, "loewdin_charges_e": {"Si45": 0.02, "Si46": 0.15, "mean of all atoms": 0.04}, "gap_eV": {"r²SCAN+rVV10": 1.42, "HSE06-D3(BJ)": 1.85}, "band_edges_from_the_vacuum_eV": {"r²SCAN+rVV10": {"highest_filled": -5.04, "lowest_empty": -3.62}, "HSE06-D3(BJ)": {"highest_filled": -5.27, "lowest_empty": -3.42}}, "dipole_e_Å": 0.0}, {"state": "the arriving gas", "is": "a molecule of HBr", "lengths_Å": {"Br73–H74": 1.42}, "stiff_vibrations_per_cm": [2637], "bonded_neighbours_Å": {"Br73": "H74 1.42", "H74": "Br73 1.42"}, "loewdin_charges_e": {"Br73": -0.14, "H74": 0.22, "mean of all atoms": 0.04}, "homo_lumo_gap_eV": {"r²SCAN+rVV10": 6.8, "HSE06-D3(BJ)": 7.31}}, {"state": "the path's start", "is": "a minimum", "energy_eV": -0.13, "lengths_Å": {"Si46–Br73": 4.46, "Si45–H74": 3.74, "Br73–H74": 1.43, "Si46–Si45": 2.35}, "stiff_vibrations_per_cm": [2080, 2156, 2158, 2496], "bonded_neighbours_Å": {"Si45": "Si54 2.35, Si46 2.35, Si48 2.35, Si30 2.36", "Si46": "H64 1.50, Si37 2.34, Si43 2.35, Si45 2.35", "Br73": "H74 1.43", "H74": "Br73 1.43"}, "loewdin_charges_e": {"Si45": 0.01, "Si46": 0.16, "Br73": -0.14, "H74": 0.19, "mean of all atoms": 0.04}, "gap_eV": {"r²SCAN+rVV10": 1.42, "HSE06-D3(BJ)": 1.85}, "dipole_e_Å": -0.16}, {"state": "the saddle", "is": "a saddle", "energy_eV": 1.42, "lengths_Å": {"Si46–Br73": 3.04, "Si45–H74": 1.7, "Br73–H74": 2.19, "Si46–Si45": 2.8}, "angles_deg": {"H74–Br73–Si46": 32, "Si45–Si46–Br73": 78, "Br73–H74–Si45": 142, "Si46–Si45–H74": 33}, "imaginary_wavenumber_per_cm": 350, "stiff_vibrations_per_cm": [1525, 2169, 2210, 2221], "bonded_neighbours_Å": {"Si45": "H74 1.70, Si54 2.33, Si48 2.36, Si30 2.39, Si46 2.80", "Si46": "H64 1.48, H74 1.66, Si37 2.33, Si43 2.34, Si45 2.80", "Br73": "none", "H74": "Si46 1.66, Si45 1.70"}, "loewdin_charges_e": {"Si45": 0.17, "Si46": 0.37, "Br73": -0.51, "H74": 0.03, "mean of all atoms": 0.04}, "gap_eV": {"r²SCAN+rVV10": 1.43, "HSE06-D3(BJ)": 1.86}, "dipole_e_Å": -0.54}, {"state": "the path's end", "is": "a minimum", "energy_eV": -0.03, "lengths_Å": {"Si46–Br73": 2.26, "Si45–H74": 1.49, "Br73–H74": 2.87, "Si46–Si45": 3.47}, "stiff_vibrations_per_cm": [2115, 2152, 2169, 2171], "bonded_neighbours_Å": {"Si45": "H74 1.49, Si30 2.32, Si54 2.33, Si48 2.33", "Si46": "H64 1.50, Br73 2.26, Si43 2.35, Si37 2.36", "Br73": "Si46 2.26", "H74": "Si45 1.49"}, "loewdin_charges_e": {"Si45": 0.16, "Si46": 0.41, "Br73": -0.2, "H74": -0.1, "mean of all atoms": 0.04}, "gap_eV": {"r²SCAN+rVV10": 1.48, "HSE06-D3(BJ)": 1.9}, "dipole_e_Å": -0.13}]}, "structures": {"about": "Positions in Å of the reacting groups and the atoms that hold them, with the vacuum along +z. The minima and saddles are r²SCAN+rVV10's. The slab is periodic in its plane, so two bonded atoms may be printed a cell apart.", "the path's start": "Si30 3.84 2.22 11.42; Si37 5.77 5.55 13.76; Si43 1.91 5.55 13.76; Si45 3.85 2.21 13.78; Si46 3.84 4.44 14.50; Si48 5.77 1.11 14.54; Si54 1.92 1.11 14.54; H64 3.84 4.48 16.01; Br73 3.88 2.37 18.46; H74 3.89 3.29 17.36", "the saddle": "Si30 3.85 2.26 11.46; Si37 5.82 5.56 13.82; Si43 1.89 5.50 13.66; Si45 3.86 2.08 13.85; Si46 3.83 4.74 14.72; Si48 5.81 0.99 14.60; Si54 1.88 1.09 14.58; H64 3.49 5.18 16.09; Br73 5.45 3.36 16.90; H74 4.24 3.17 15.09", "the path's end": "Si30 3.84 2.16 11.34; Si37 5.80 5.64 13.85; Si43 1.89 5.64 13.84; Si45 3.85 2.13 13.65; Si46 3.84 5.28 15.12; Si48 5.77 1.15 14.52; Si54 1.92 1.15 14.52; H64 3.85 6.48 16.02; Br73 3.83 3.71 16.73; H74 3.85 3.61 13.87"}, "run_times": ["search for the step's paths with the learned potential PET-MAD and D3(BJ) (74 atoms): 330 s on 16 vCPUs (AMD EPYC).", "starts for a second search with the learned potential PET-MAD and D3(BJ) (74 atoms): 111 s on 8 vCPUs (Intel Xeon).", "searches for saddles and their ends with a learned potential, and not DFT (74 atoms): 12 s on one shared H100.", "single points on a second search's paths with the learned potential PET-MAD and D3(BJ) (74 atoms): 41 s on 4 vCPUs (AMD EPYC).", "r²SCAN+rVV10 relaxation, with the learned potential PET-MAD choosing the steps, 5 runs (72 to 74 atoms): 28 to 73 s each on 16 vCPUs (AMD EPYC, Intel Xeon).", "r²SCAN+rVV10 single point, with a search for lower electronic states, 8 runs (72 to 74 atoms): 38 to 117 s each on 16 vCPUs (AMD EPYC, Intel Xeon).", "r²SCAN+rVV10 relaxation of a molecule in the DFT code, with the learned potential PET-MAD choosing the steps (2 atoms): 11 s on 8 vCPUs (AMD EPYC).", "r²SCAN+rVV10 single point of a molecule in the DFT code, with a search for lower electronic states (2 atoms): 13 s on 8 vCPUs (AMD EPYC).", "r²SCAN+rVV10 search for saddles and their ends in the DFT code, with the learned potential PET-MAD choosing the steps (74 atoms): 516 s on 16 vCPUs (AMD EPYC).", "search for the lowest product with the learned potential PET-MAD and D3(BJ) (74 atoms): 252 s on 16 vCPUs (AMD EPYC).", "first guesses at the step's saddles with the learned potential PET-MAD and D3(BJ) (74 atoms): 187 s on 16 vCPUs (AMD EPYC).", "relaxations with a learned potential, and not DFT (74 atoms): 43 s on one shared H100.", "checks of the proposed structures with the learned potential PET-MAD and D3(BJ) (74 atoms): 13 s on 8 vCPUs (AMD EPYC).", "rev-vdW-DF2 single point of a molecule in the DFT code, with a search for lower electronic states (2 atoms): 11 s on 8 vCPUs (AMD EPYC).", "RPBE single point of a molecule in the DFT code, with a search for lower electronic states (2 atoms): 6 s on 8 vCPUs (AMD EPYC).", "HSE06-D3(BJ) single point of a molecule in the DFT code, with a search for lower electronic states (2 atoms): 15 s on 8 vCPUs (AMD EPYC).", "ωB97M-V single point of a molecule in the DFT code, with a search for lower electronic states (2 atoms): 37 s on 8 vCPUs (AMD EPYC).", "rev-vdW-DF2 single point, with a search for lower electronic states (72 atoms): 29 s on 16 vCPUs (AMD EPYC).", "RPBE single point, with a search for lower electronic states (72 atoms): 24 s on 16 vCPUs (AMD EPYC).", "HSE06-D3(BJ) single point, with a search for lower electronic states (72 atoms): 15 s on one H200.", "ωB97M-V single point, with a search for lower electronic states (72 atoms): 37 s on one H200.", "rev-vdW-DF2 single points on 3 structures in the DFT code, with a search for lower electronic states (74 atoms): 112 s on 16 vCPUs (AMD EPYC).", "RPBE single points on 3 structures in the DFT code, with a search for lower electronic states (74 atoms): 90 s on 16 vCPUs (AMD EPYC).", "HSE06-D3(BJ) single points on 3 structures in the DFT code, with a search for lower electronic states (74 atoms): 48 s on one H100.", "ωB97M-V single points on 3 structures in the DFT code, with a search for lower electronic states (74 atoms): 116 s on one H100.", "r²SCAN+rVV10 force constants by finite differences in the DFT code, 4 runs (72 to 74 atoms): 262 to 576 s each on 16 vCPUs (AMD EPYC).", "r²SCAN+rVV10 force constants by finite differences in the DFT code (2 atoms): 19 s on 8 vCPUs (AMD EPYC).", "single points of a molecule or a capped cluster in HSE06-D3(BJ), ωB97M-V, r²SCAN+rVV10, in a triple-zeta basis, in the DFT code, 5 runs (2 to 25 atoms): 4 to 45 s each on 8 vCPUs (AMD EPYC).", "CCSD(T) of a molecule or a capped cluster in a triple-zeta basis, with MP2 in a quadruple-zeta one, in the DFT code, 4 runs (23 to 25 atoms): 170 to 317 s each on 16 vCPUs (AMD EPYC, Intel Xeon).", "CCSD(T) of a molecule or a capped cluster in a triple-zeta basis, with MP2 in a quadruple-zeta one, in the DFT code (2 atoms): 5 s on 8 vCPUs (AMD EPYC)."]}